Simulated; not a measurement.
{"formula": "MgVAsO6", "space_group": "P-31c", "property": "refractive index and optical absorption", "method": {"name": "r²SCAN by independent particles, moved to HSE06's gap, without excitons, local fields, phonons or spin–orbit coupling", "program": "dft", "known_error": "In our tests on 54 crystals with direct gaps over 1.2 eV, it missed the refractive index measured below the gap by 3% on average, while Abbe numbers were about a quarter too high, and absorption near the edge was often only half the measured."}, "notes": ["The onsets share the error of HSE06's gap. In our tests on 25 oxides of early transition metals to which it gave 2 to 4 eV, HSE06 missed the measured gap, mostly an edge of absorption, by 0.4 eV on average, and was usually too wide.", "The remaining notes are on the crystal's structure and ground state.", "The gap in r²SCAN is typically 20 to 30% too narrow, by our tests."], "structure": {"cell": {"a": 4.832, "c": 9.005}, "sites": [["Mg", "2b", 0, 0, 0], ["V", "2c", "1/3", "2/3", 0.25], ["As", "2d", "2/3", "1/3", 0.25], ["O", "12i", 0.0072, 0.3657, 0.6378]], "relaxed_in": "r²SCAN", "starting_structure": "a calculated one from the Alexandria database"}, "values": {"refractive_index_at_long_wavelengths": 2.29, "electronic_permittivity": 5.25, "refractive_index_at_589_nm": 2.46, "refractive_index_at_589_nm_by_polarisation": {"across c": 2.54, "along c": 2.28}, "birefringence_at_long_wavelengths": 0.222, "birefringence_at_589_nm": 0.254, "abbe_number": 8.7, "onset_of_direct_absorption_at_1_per_μm_eV": 3.01, "onset_above_band_gap_eV": 0.2, "onset_of_direct_absorption_at_10_per_μm_eV": 3.2, "direct_absorption_at_589_nm_per_μm": 0, "efficiency_of_an_ideal_solar_cell_0.5_μm_thick_by_direct_absorption_percent": 4.2}, "ground_state": {"method": "r²SCAN", "program": "dft", "energy_above_hull_meV_per_atom": 82, "magnetic_order": "none"}, "notes_on_the_results": {"notes": ["Every transition is moved up by 1.08 eV, which makes the least direct gap 2.90 eV, as in HSE06. The band gap in HSE06 is 2.81 eV, and without phonons nothing is absorbed between the two.", "The transition across r²SCAN's least direct gap, at Γ, is forbidden or nearly so: its Kane energy 2|p|²/m is under 0.01 eV. The first transition at that point whose mean Kane energy is 1 eV or more lies 0.78 eV higher.", "The polarisations' onsets lie close together: their spread, from where one reaches 1 per μm to where all do, is 0.06 eV.", "Up to 10 eV, the mean ε₂, smoothed by 0.1 eV, has peaks of 8.2 at 3.8 eV and 6.2 at 8.0 eV.", "Sunlight (AM1.5G) offers 3.0 mA/cm² above the band gap of 2.81 eV, of which a film 500 nm thick on a mirror, with no reflection at its front, absorbs 1.8 by direct transitions. With only the radiative loss of a perfect absorber with that gap, a film's efficiency would be 4.2%."]}, "run_times": {"this_property": ["HSE06 single point with band energies (18 atoms, 75 k-points, bands at 5 k-points): 31 s on 16 vCPUs (AMD EPYC).", "r²SCAN single point with independent-particle optics, 2 runs (18 atoms, 108 k-points): 14 s (1 k-point for the optics, 35 empty bands) and 9.6 min (55 empty bands, k·p interpolation between the k-points) on 4 vCPUs (AMD EPYC).", "Together these used 48 vCPU-minutes."]}}